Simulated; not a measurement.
{"material": "MnSb on CdZnTe₂(110)", "family": "semiconductors under one contact", "design": {"semiconductor": "CdZnTe2", "face": "(110)", "contact": "MnSb"}, "method": "Our DFT code. The contact is strained by up to 7% to fit the semiconductor's face, in up to eight orientations. For each, the learned potential PET-MAD searches where the two crystals end and how their outer atoms lie. Cells are ranked by its interface energy plus its energy for straining 1 nm of the contact. The lowest four, of those within 0.4 J/m² of the lowest, are relaxed in r²SCAN with PAW at 480 eV. Each alternates semiconductor and contact, with no vacuum and two interfaces, which are searched separately. Unless the face is polar, its barrier is the mean of the two. The electrostatic potential in the semiconductor's middle places the bulk's HSE06 band edges against r²SCAN's Fermi level, and the result is the mean over the cells. A cell's k-mesh is shifted to leave out the zone's centre and its other high-symmetry points, so that r²SCAN's narrow gap holds the Fermi level back less. VASP supplied the edges' small steps from the k-mesh to the true extrema, and the valence edge's rise by spin–orbit coupling.", "check_against_measurements": {"summary": "The calculated electron barriers were compared with 84 published values, for cleanly laid metals and a few silicides on 16 semiconductors, and their difference between two semiconductors under one contact was 0.42 eV off (root mean square), or 0.38 eV without two partly finished cases. Diamond, SiC, GaN and ZnO were then set aside, as their barriers had been 0.6 to 1.2 eV off in separate checks of changing the contact, and on the other eleven it was 0.30 eV off, against 0.58 eV for predicting none, with barriers that were 0.16 eV too low on average, and nearly 0.4 eV on ZnS, ZnTe and CdTe. The difference between two contacts on one III–V crystal was worse than predicting none, and so was that between two nitrides or other such compounds on Si or Ge. On Ge, counting a later comparison, six of the seven contacts that were calculated under 0.35 eV measure 0.49 to 0.60. The ordered alloys, InAs, GaSb, AlSb, AlP, BP, BAs, BeTe, CdSe, the polar faces of CdS, compound contacts on any of these but Si and Ge, hole barriers, interface energies and the effect of changing the face are unchecked.", "properties": {"electron barrier": {"bar": "missed, with an error in a change of 0.42 eV, against a bar of 0.40 and 1.50 for predicting no change, once two partly finished cases are counted", "least_change_taken_as_resolved": "0.45 eV"}}, "failed": {"a barrier's change between two contacts on one III–V crystal": "an error in a change of 0.22 eV, against a bar of 0.40 and 0.17 for predicting no change", "a barrier's change between two nitrides or other such compounds on Si or Ge": "an error in a change of 0.36 eV, against a bar of 0.40 and 0.26 for predicting no change"}}, "no_result": "1 of its 1 cells gave no result, as their electrons didn't reach self-consistency, their distances or energies were impossible, or their runs were lost.", "run_times": ["structure search with the learned potential PET-MAD (135 atoms): 1,110 s on 16 vCPUs (AMD EPYC)."]}